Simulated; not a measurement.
{"material": "ZrNi₂Ga on β-Ga₂O₃(100)", "family": "contacts to zinc oxide and gallium oxide", "design": {"semiconductor": "beta-Ga2O3", "face": "(100)", "contact": "ZrNi2Ga"}, "name": "ZrNi₂Ga on β-Ga₂O₃(100)", "semiconductor": "beta-Ga2O3", "semiconductor_face": "(100)", "contact": "ZrNi2Ga", "contact_structure": "relaxed from COD 1522464", "contact_space_group": "Fm-3m", "spin": "none, so any magnetic order is left out", "terminating_element": null, "segregated_element": null, "method": "Periodic cells of alternating semiconductor and contact, each with two interfaces and its own orientation of the contact, which takes the strain. The learned potential PET-MAD chose each cell's endings and arrangement. The DFT code then relaxed all but the semiconductor's middle in r²SCAN (PAW, 480 eV). A barrier joins r²SCAN's Fermi level to the bulk's HSE06 band edges through the electrostatic potential in that middle. It and the interface energy are means of the cell's two interfaces. The interface energy is against the bulk semiconductor and the strained contact, whose strain energy is the learned potential's, at the chemical potentials given, which are in the middle of any range that is left free, and against the pure element for any added atoms. That with no reservoir has each cell at the potentials that favour it least, of those that the two crystals allow. A relaxation has settled once its forces are under 0.12 eV/Å and the next step promises under 0.03 eV, or once they are under 0.35 eV/Å and two steps have gained under 0.03 eV.", "check_against_measurements": {"summary": "This method failed its comparison with measurements on such contacts. Against published electron barriers of 28 contacts on ZnO and β-Ga₂O₃, it was 0.57 eV off (root mean square), and 0.28 eV too low on average. The difference between two contacts was 0.75 eV off, which is worse than the 0.25 eV of predicting none, as it makes barriers vary with the metal far more than measured ones do. Compounds and interface energies are unchecked. That comparison came before the search was made to favour stoichiometric faces, and a rerun of most of its cases was still worse than predicting none. The calculated gaps of ZnO and β-Ga₂O₃ are only 2.50 and 4.19 eV, against a measured 3.35 (as quoted in Allen's thesis, University of Canterbury, 2008) and 4.88 (as quoted by Mock et al., Physical Review B 96, 245205, 2017), so hole barriers are probably too low. So these values are this method's, and aren't known to be a real contact's.", "properties": {}}, "notes": ["every interface is clean and at 0 K; the search lets the outer 3 to 4 Å of each crystal mix, which for a reactive metal can take up most or all of the contact, as that may be only 11 Å thick", "the search is short and can miss the lowest arrangement, and the barriers have no image lowering or band bending", "the k-mesh is shifted to leave out the zone's centre, so states at a band's very edge aren't sampled; a negative barrier means that the Fermi level lies in the band, and its size is rough", "in choosing the cells, any more or less O than a stoichiometric face has was priced at whichever end of the semiconductor's range of chemical potentials favours it least"], "caution": "Some of these results are doubtful; see the notes after them.", "electron_barrier_eV": 0.11, "hole_barrier_eV": 4.07, "hse06_band_gap_eV": 4.19, "interface_energy_J_per_m2": -0.82, "interface_energy_with_no_reservoir_J_per_m2": 0.72, "values_are": "means over the cells", "cells_without_a_result": 0, "barrier_standard_error_eV": 0.27, "barrier_standard_error_is": "from the 0.27 eV by which such a contact's cells usually scatter", "chemical_potentials_against_the_elements_eV": {"Ga": -0.72, "O": -3.0, "Zr": -0.72, "Ni": -0.36}, "cells": [{"contact_face": "(100)", "contact_strains_percent": [0.2, -4.2], "area_angstrom2": 35.3, "formula": "Ga38Ni16O47Zr12", "electron_barrier_eV": 0.11, "hole_barrier_eV": 4.07, "interface_energy_J_per_m2": -0.82, "rough_electron_barriers_at_the_semiconductors_upper_and_lower_faces_from_the_field_in_its_middle_eV": [-0.05, 0.27], "k_mesh": [6, 4, 1], "largest_force_eV_per_angstrom": 0.107, "relaxation_settled": true, "thickest_mixed_layer_angstrom": 2.6, "contact_atoms": 37, "contact_atoms_over_3.6_angstrom_from_the_semiconductors": 19, "structure_from_the_learned_potential": {"lattice_angstrom": [[0.0, 5.808, 0.0], [-6.077, 0.0, 0.0], [-1.109, -1.04, 38.478]], "species": ["Ga", "Zr", "Ga", "Zr", "Ni", "Ni", "Ni", "Ni", "Ga", "Ga", "Zr", "Zr", "Zr", "O", "O", "O", "Ga", "Ga", "O", "O", "O", "O", "Ga", "Ga", "Ga", "Ga", "O", "O", "O", "O", "O", "O", "O", "O", "Ga", "Ga", "Ga", "Ga", "O", "O", "O", "O", "Ga", "Ga", "Ga", "Ga", "O", "O", "O", "O", "O", "O", "O", "O", "Ga", "Ga", "Ga", "Ga", "O", "O", "O", "O", "Ga", "Ga", "Ga", "Ga", "O", "O", "O", "O", "O", "O", "Ga", "Ga", "O", "O", "Ga", "Ga", "O", "O", "O", "O", "Ga", "Ga", "O", "O", "O", "O", "Zr", "Zr", "Ga", "Zr", "Ga", "Ni", "Ni", "Ni", "Ni", "Zr", "Zr", "Ga", "Ga", "Ni", "Ni", "Ni", "Ni", "Ga", "Ga", "Zr", "Zr", "Ni", "Ni", "Ni", "Ni"], "cartesian_positions_angstrom": [[-1.476, 1.371, -16.3], [-1.511, 4.202, -15.936], [-4.556, 4.553, -15.824], [-4.566, 1.692, -15.705], [-0.236, 0.127, -14.542], [-2.784, 0.142, -14.554], [-3.368, 3.417, -13.826], [-5.726, 3.434, -13.799], [-1.501, 1.962, -13.726], [-1.518, 4.732, -12.853], [-4.542, 5.621, -12.795], [-3.038, 2.918, -11.178], [-0.001, 2.919, -11.172], [-4.558, 1.326, -11.107], [-1.52, 1.528, -10.944], [-4.555, 4.419, -10.891], [-1.518, 5.57, -10.19], [-4.556, 0.043, -9.689], [-3.058, 2.912, -9.0], [-6.055, 2.913, -8.997], [-0.115, 0.092, -8.972], [-2.921, 0.092, -8.973], [-1.519, 2.883, -7.934], [-4.555, 2.926, -7.878], [-0.042, 5.735, -7.027], [-2.996, 5.734, -7.027], [-4.557, 4.575, -7.106], [-1.518, 4.474, -6.998], [-4.555, 1.342, -6.933], [-1.52, 1.342, -6.889], [-3.043, 0.146, -5.078], [0.006, 0.146, -5.079], [-3.038, 2.77, -4.931], [0.0, 2.77, -4.931], [-1.519, 1.561, -4.864], [-4.557, 1.561, -4.864], [-3.038, 4.38, -4.054], [0.0, 4.38, -4.054], [-1.519, 4.423, -3.02], [-4.557, 4.423, -3.02], [-1.519, 1.426, -2.931], [-4.557, 1.426, -2.931], [0.0, 1.469, -1.897], [-3.038, 1.469, -1.897], [-1.519, 4.288, -1.087], [-4.557, 4.288, -1.087], [0.0, 3.079, -1.02], [-3.038, 3.079, -1.02], [0.0, 5.69, -0.913], [-3.038, 5.69, -0.913], [-1.519, 4.504, 0.913], [-4.557, 4.504, 0.913], [-1.519, 1.308, 1.02], [-4.557, 1.308, 1.02], [0.0, 0.099, 1.087], [-3.038, 0.099, 1.087], [-1.519, 2.918, 1.897], [-4.557, 2.918, 1.897], [0.0, 2.961, 2.931], [-3.038, 2.961, 2.931], [0.0, 5.772, 3.02], [-3.038, 5.772, 3.02], [-4.557, 0.006, 4.054], [-1.519, 0.006, 4.054], [0.0, 2.826, 4.864], [-3.038, 2.826, 4.864], [-4.557, 1.616, 4.931], [-1.519, 1.616, 4.931], [-4.556, 4.243, 5.078], [-1.519, 4.243, 5.079], [-3.038, 3.049, 6.915], [-0.0, 3.042, 6.922], [-1.521, 4.466, 7.012], [-4.556, 4.461, 7.015], [0.003, 5.674, 7.076], [-3.041, 5.684, 7.09], [-0.004, 1.48, 7.946], [-3.033, 1.501, 7.953], [-1.523, 4.292, 8.96], [-4.549, 4.28, 8.968], [-4.562, 1.54, 9.054], [-1.516, 1.528, 9.052], [-0.001, 4.31, 9.915], [-3.033, 4.361, 9.933], [-6.052, 0.068, 10.838], [-3.047, 0.04, 11.011], [-3.005, 2.904, 11.074], [-0.019, 2.975, 11.218], [-4.534, 1.438, 11.243], [-1.49, 1.378, 11.293], [-3.113, 3.355, 13.225], [-0.038, 3.296, 13.507], [-5.875, 0.453, 13.578], [-1.91, 1.516, 14.037], [-1.788, 5.046, 14.175], [-4.246, 4.855, 14.73], [-4.249, 1.818, 14.75], [-2.421, 3.33, 16.065], [-5.875, 0.408, 16.322], [-2.716, 0.439, 16.268], [-5.522, 3.306, 16.369], [-1.17, 1.971, 17.922], [-4.007, 4.719, 17.693], [-4.025, 1.925, 17.76], [-1.193, 4.678, 17.908], [-2.624, 3.336, 19.488], [-5.65, 0.426, 19.353], [-5.589, 3.357, 19.373], [-2.65, 0.408, 19.366], [-0.963, 4.784, 21.002], [-4.225, 1.832, 20.943], [-4.285, 4.844, 21.096], [-1.006, 1.867, 20.878]]}, "structure_relaxed_in_r2scan": {"lattice_angstrom": [[0.0, 5.808, 0.0], [-6.077, 0.0, 0.0], [-1.331, -1.097, 38.506]], "species": ["Ga", "Zr", "Ga", "Zr", "Ni", "Ni", "Ni", "Ni", "Ga", "Ga", "Zr", "Zr", "Zr", "O", "O", "O", "Ga", "Ga", "O", "O", "O", "O", "Ga", "Ga", "Ga", "Ga", "O", "O", "O", "O", "O", "O", "O", "O", "Ga", "Ga", "Ga", "Ga", "O", "O", "O", "O", "Ga", "Ga", "Ga", "Ga", "O", "O", "O", "O", "O", "O", "O", "O", "Ga", "Ga", "Ga", "Ga", "O", "O", "O", "O", "Ga", "Ga", "Ga", "Ga", "O", "O", "O", "O", "O", "O", "Ga", "Ga", "O", "O", "Ga", "Ga", "O", "O", "O", "O", "Ga", "Ga", "O", "O", "O", "O", "Zr", "Zr", "Ga", "Zr", "Ga", "Ni", "Ni", "Ni", "Ni", "Zr", "Zr", "Ga", "Ga", "Ni", "Ni", "Ni", "Ni", "Ga", "Ga", "Zr", "Zr", "Ni", "Ni", "Ni", "Ni"], "cartesian_positions_angstrom": [[-1.404, 1.327, -16.323], [-1.498, 4.17, -16.055], [-4.545, 4.546, -15.83], [-4.666, 1.709, -15.555], [-0.266, 0.015, -14.506], [-2.762, 0.101, -14.608], [-3.384, 3.348, -13.849], [-5.745, 3.476, -13.798], [-1.484, 1.944, -13.82], [-1.574, 4.628, -12.887], [-4.486, 5.585, -12.807], [-3.045, 2.912, -11.211], [0.011, 2.907, -11.219], [-4.557, 1.278, -11.153], [-1.518, 1.52, -10.923], [-4.576, 4.439, -10.891], [-1.527, 5.571, -10.154], [-4.567, 0.061, -9.711], [-3.063, 2.922, -8.97], [-6.052, 2.918, -8.971], [-0.093, 0.085, -8.915], [-2.961, 0.086, -8.918], [-1.519, 2.882, -7.936], [-4.558, 2.932, -7.871], [-0.036, 5.72, -7.014], [-3.008, 5.721, -7.015], [-4.56, 4.544, -6.988], [-1.522, 4.467, -6.956], [-4.558, 1.347, -6.876], [-1.521, 1.34, -6.855], [-3.039, 0.156, -5.034], [-0.002, 0.156, -5.034], [-3.038, 2.77, -4.931], [0.0, 2.77, -4.931], [-1.519, 1.561, -4.864], [-4.557, 1.561, -4.864], [-3.038, 4.38, -4.054], [0.0, 4.38, -4.054], [-1.519, 4.423, -3.02], [-4.557, 4.423, -3.02], [-1.519, 1.426, -2.931], [-4.557, 1.426, -2.931], [0.0, 1.469, -1.897], [-3.038, 1.469, -1.897], [-1.519, 4.288, -1.087], [-4.557, 4.288, -1.087], [0.0, 3.079, -1.02], [-3.038, 3.079, -1.02], [0.0, 5.69, -0.913], [-3.038, 5.69, -0.913], [-1.519, 4.504, 0.913], [-4.557, 4.504, 0.913], [-1.519, 1.308, 1.02], [-4.557, 1.308, 1.02], [0.0, 0.099, 1.087], [-3.038, 0.099, 1.087], [-1.519, 2.918, 1.897], [-4.557, 2.918, 1.897], [0.0, 2.961, 2.931], [-3.038, 2.961, 2.931], [0.0, 5.772, 3.02], [-3.038, 5.772, 3.02], [-4.557, 0.006, 4.054], [-1.519, 0.006, 4.054], [0.0, 2.826, 4.864], [-3.038, 2.826, 4.864], [-4.557, 1.616, 4.931], [-1.519, 1.616, 4.931], [-4.549, 4.234, 5.037], [-1.511, 4.235, 5.039], [-3.025, 3.053, 6.868], [0.015, 3.043, 6.877], [-1.504, 4.472, 7.008], [-4.536, 4.466, 7.009], [0.023, 5.68, 7.007], [-3.022, 5.694, 7.018], [0.024, 1.471, 7.94], [-3.018, 1.498, 7.944], [-1.498, 4.3, 8.926], [-4.517, 4.288, 8.93], [-4.536, 1.544, 9.008], [-1.495, 1.522, 8.991], [0.03, 4.304, 9.895], [-3.005, 4.358, 9.927], [-6.007, 0.089, 10.752], [-3.014, 0.035, 10.994], [-2.964, 2.894, 11.032], [0.003, 2.986, 11.205], [-4.505, 1.431, 11.312], [-1.442, 1.358, 11.302], [-3.165, 3.328, 13.175], [-0.033, 3.301, 13.497], [-5.935, 0.454, 13.537], [-1.956, 1.503, 14.01], [-1.847, 5.04, 14.108], [-4.263, 4.895, 14.697], [-4.262, 1.719, 14.714], [-2.424, 3.304, 16.01], [-5.916, 0.384, 16.307], [-2.748, 0.409, 16.249], [-5.61, 3.29, 16.33], [-1.323, 1.83, 17.952], [-3.998, 4.601, 17.618], [-4.001, 2.009, 17.647], [-1.332, 4.787, 17.964], [-2.706, 3.301, 19.482], [-5.809, 0.383, 19.301], [-5.636, 3.311, 19.33], [-2.897, 0.405, 19.429], [-1.115, 4.705, 20.919], [-4.565, 1.705, 21.082], [-4.62, 4.954, 21.203], [-1.081, 1.839, 20.865]]}}], "notes_on_the_results": {"notes": ["in cell 1 one or more of the contact's atoms have at least four O neighbours, as in their oxide, which the mixed layer's thickness can miss; the barrier is that of this reacted interface", "at electron barriers under 0.31 eV the Fermi level is inside r²SCAN's own conduction band, whose electrons may hold the barrier up", "in its cell the two crystals have mixed, so the interface isn't abrupt: the barrier there is that of the mixed layer found, and not of the contact's own crystal and face, and the interface energy includes the heat of that reaction, as far as this thin cell and short search let it go", "the search could add or remove atoms at the chemical potentials given, as if from a reservoir, and the interface energy includes what that gained; had the two crystals been their only source, with pure elements left over, the same cells would give 0.72 J/m², or less if those elements reacted in turn", "the valence edge is the highest level on the k-mesh, without spin–orbit coupling, so the gap and the hole barrier may be a little over this method's converged values"]}, "run_times": ["structure search with the learned potential PET-MAD (113 atoms): 624 s on 16 vCPUs (Intel Xeon).", "r²SCAN relaxation (113 atoms): 161 s on 16 vCPUs (AMD EPYC).", "r²SCAN single point (113 atoms): 488 s on 16 vCPUs (AMD EPYC)."]}